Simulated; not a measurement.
{"formula": "Li2MnTiSe4", "space_group": "P2/m", "property": "electric field gradients and quadrupole couplings", "method": {"name": "r²SCAN", "program": "dft", "known_error": "In our tests on 74 crystals, none a known magnet or with a U, 83 quadrupole couplings lay typically 10% from the measured ones, but small ones can be far off, and in four salts with nearly degenerate d orbitals Fe's Mössbauer splittings were mostly 1.6 to 3 times too large."}, "notes": ["The gradients are for atoms at rest. Vzz is the tensor's principal value of largest size. A coupling is the size of eQVzz/h, for the isotope's tabulated quadrupole moment Q (Stone, IAEA, INDC(NDS)-0833, 2021). A site's number counts its element's sites in the structure's order.", "The gradients are those of the magnetic state, whose order, uneven filling of the orbitals or slight distortion can give a site a gradient or an asymmetry that the structure's symmetry forbids. Where it makes a site's atoms differ, the largest is given. An NQR line leaves out the hyperfine field of that order, which would split it.", "The remaining notes are on the crystal's structure and ground state.", "Without a U, r²SCAN can turn an insulating sulfide or selenide with moments into a metal, as r²SCAN did GaV₄S₈ in our tests, though most such metals had no gap in HSE06 either.", "r²SCAN can give a metal moments that are too large, or that the real one lacks, and can choose the wrong order."], "caution": "Some of these results are doubtful; see the notes after them.", "structure": {"cell": {"a": 6.583, "b": 3.711, "c": 6.687, "beta": 109.21}, "sites": [["Li", "1a", 0, 0, 0], ["Li", "1e", 0.5, 0.5, 0], ["Mn", "1f", 0, 0.5, 0.5], ["Ti", "1g", 0.5, 0, 0.5], ["Se", "2m", 0.2503, 0, 0.7304], ["Se", "2n", 0.2656, 0.5, 0.2633]], "relaxed_in": "r²SCAN", "starting_structure": "a calculated one from the Alexandria database"}, "values": {"sites": {"Li1": {"Vzz_1e21_V_per_m2": -0.01}, "Li2": {"Vzz_1e21_V_per_m2": -0.01}, "Mn": {"Vzz_1e21_V_per_m2": 1.64, "asymmetry": 0.21, "Vzz_axis": "towards a neighbouring Se", "isotope": "55Mn", "quadrupole_coupling_size_MHz": 13.1, "highest_NQR_line_MHz": 3.9}, "Ti": {"Vzz_1e21_V_per_m2": 1.07, "asymmetry": 0.22, "isotope": "49Ti", "quadrupole_coupling_size_MHz": 6.42, "highest_NQR_line_MHz": 1.37}, "Se1": {"Vzz_1e21_V_per_m2": -2.01, "asymmetry": 0.63}, "Se2": {"Vzz_1e21_V_per_m2": -2.57, "asymmetry": 0.96}}}, "ground_state": {"method": "r²SCAN", "program": "dft", "energy_above_hull_meV_per_atom": 17, "magnetic_order": "ferromagnetic"}, "notes_on_the_results": {"notes": ["By Löwdin's projections, Mn's d orbitals hold 5.36 electrons, and dxy + dx²−y² − (dxz + dyz)/2 − dz² is 0.00, with z along the axis of Vzz. These counts move charge from anions to cations, so they compare only between sites with like neighbours, and to about 0.03 electron. A positive imbalance makes Vzz more positive, but uneven p orbitals, which aren't counted, often outweigh it.", "At Li1, Li2, Ti, Se1 and Se2, a coarser mesh of k-points may change the gradient by up to a quarter, or by 0.04 × 10²¹ V/m² where it is small.", "At Li1 the asymmetry comes out as 0.49, and 7Li's coupling and highest NQR line as 0.0095 and 0.0049 MHz. Only Vzz is given as a value, and it shows only that the gradient is near zero, since in a metal so small a one may be mostly the k-mesh's noise.", "At Li2 the asymmetry comes out as 0.05, and 7Li's coupling and highest NQR line as 0.0072 and 0.0036 MHz. Only Vzz is given as a value, and it shows only that the gradient is near zero, since in a metal so small a one may be mostly the k-mesh's noise.", "Where the asymmetry is near 1, Vzz's sign and axis say little."]}, "run_times": {"this_property": ["r²SCAN single point with electric field gradients, 2 runs (8 atoms, spin-polarised): 1.9 min (2,574 k-points) and 2.0 min (1,170 k-points) on 16 vCPUs (Intel Xeon).", "r²SCAN single point (8 atoms, 640 k-points, spin-polarised): 72 s on 16 vCPUs (Intel Xeon).", "Together these used 81 vCPU-minutes."]}}